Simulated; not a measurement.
{"formula": "V6FeGa", "space_group": "Pm-3", "property": "Bader charges", "method": {"name": "r²SCAN, with Bader's analysis of the density", "program": "our DFT code", "known_error": "In our tests on over 100 crystals, our DFT code's and VASP's mean charges of an element differed by 0.01 e in the median, and by about 0.3 e at most, in perchlorates, where our DFT code's match a calculation with all the electrons."}, "notes": ["A Bader charge is not an oxidation state: in a salt it's usually smaller, and in an alloy it also counts how the atoms share the space.", "Our own script averages the atoms' charges, and gives any maximum of the density on a bond between two like atoms of a non-metal or metalloid to those atoms.", "Electrons between the atoms, as in an electride, count as an atom's unless the density has a maximum there.", "The remaining notes are on the crystal's structure and ground state.", "r²SCAN puts the magnetic metals Cr, Fe and Co too low in energy beside many of their compounds, so one that has been made can seem unstable, most of all where that element is among its competing phases.", "r²SCAN can give a metal moments that are too large, or that the real one lacks, and can choose the wrong order."], "structure": {"cell": {"a": 4.699}, "sites": [["V", "6f", 0.2421, 0, 0.5], ["Fe", "1a", 0, 0, 0], ["Ga", "1b", 0.5, 0.5, 0.5]], "relaxed_in": "r²SCAN", "starting_structure": "a calculated one from the Open Quantum Materials Database"}, "values": {"mean_charges_e": {"V": 0.42, "Fe": -1.36, "Ga": -1.19}, "mean_basin_volumes_Å3": {"V": 11.8, "Fe": 16.2, "Ga": 16.9}}, "ground_state": {"method": "r²SCAN", "program": "our DFT code", "energy_above_hull_meV_per_atom": 20, "magnetic_order": "ferrimagnetic"}, "run_times": {"this_property": ["Our DFT code, r²SCAN single point with Bader charges (8 atoms, 864 k-points, spin-polarised): 71 s on 4 vCPUs (AMD EPYC)."]}}